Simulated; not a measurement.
{"formula": "La2Co2In", "space_group": "Immm", "property": "Bader charges", "method": {"name": "r²SCAN, with Bader's analysis of the density", "program": "our DFT code", "known_error": "In our tests on over 100 crystals, our DFT code's and VASP's mean charges of an element differed by 0.01 e in the median, and by about 0.3 e at most, in perchlorates, where our DFT code's match a calculation with all the electrons."}, "notes": ["A Bader charge is not an oxidation state: in a salt it's usually smaller, and in an alloy it also counts how the atoms share the space.", "Our own script averages the atoms' charges, and gives any maximum of the density on a bond between two like atoms of a non-metal or metalloid to those atoms.", "Electrons between the atoms, as in an electride, count as an atom's unless the density has a maximum there.", "The remaining notes are on the crystal's structure and ground state.", "r²SCAN puts the magnetic metals Cr, Fe and Co too low in energy beside many of their compounds, so one that has been made can seem unstable, most of all where that element is among its competing phases.", "r²SCAN can give a metal moments that are too large, or that the real one lacks, and can choose the wrong order."], "caution": "The crystal's structure or ground state is in some doubt; see the notes after the results.", "values": {"mean_charges_e": {"La": 1.19, "Co": -0.83, "In": -0.73}, "mean_basin_volumes_Å3": {"La": 24.1, "Co": 19.9, "In": 27.7}}, "structure": {"cell": {"a": 4.276, "b": 5.771, "c": 9.371}, "sites": [["La", "4i", 0, 0, 0.3023], ["Co", "4g", 0, 0.3091, 0], ["In", "2b", 0, 0.5, 0.5]], "relaxed_in": "r²SCAN", "starting_structure": "a guess, made by putting other elements into a known structure and scaling its cell"}, "ground_state": {"method": "r²SCAN", "program": "our DFT code", "energy_above_hull_meV_per_atom": 153, "magnetic_order": "antiferromagnetic", "kind_of_order_is_decided_in_this_method": false}, "notes_on_the_results": {"notes": ["The remaining notes are on the crystal's structure and ground state.", "Another structure of this formula, one from Alexandria in space group Cmmm, lies 91 meV per atom below the crystal.", "The magnetic order is undecided, since the lowest states are too close to rank with confidence.", "In its magnetic order, a distortion strains the crystal by up to 1.1% and shifts atoms by up to 0.04 Å, which is averaged out in the structure that is given."]}, "run_times": {"this_property": ["Our DFT code, r²SCAN single point with Bader charges (10 atoms, 432 k-points, spin-polarised): 1.8 min on 16 vCPUs (Intel Xeon)."]}}